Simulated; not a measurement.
{"formula": "CaSe2", "space_group": "I4/mcm", "property": "effective masses", "method": {"name": "r²SCAN without spin–orbit coupling or phonons, as the bare bands' conductivity masses, averaged over each edge's carriers at 300 K", "program": "The DFT code and BoltzTraP2 26.3.1", "known_error": "In our tests against HSE06 with spin–orbit coupling, r²SCAN's mean masses were 8% off for the electrons of 12 semiconductors and 13% off for the holes of nine, which were mostly too light."}, "notes": ["A carrier's mass is the harmonic mean over directions.", "The distance to the next band is the least at one k-point, among the states within 0.1 eV of the edge.", "Coordinates of k are in the reciprocal axes of the conventional cell."], "values": {"electron_mass_mₑ": 0.47, "electron_masses_by_direction_mₑ": {"in the ab plane": 0.34, "along c": 2.2}, "electron_density_of_states_mass_mₑ": 2.2, "effective_density_of_conduction_states_at_300_K_per_cm3": 8e+19, "conduction_bottom_at": "near k = (0.26, 0.26, 0)", "distance_to_the_next_conduction_band_eV": 0.62, "hole_mass_mₑ": 0.43, "hole_masses_by_direction_mₑ": {"in the ab plane": 0.31, "along c": 1.8}, "hole_density_of_states_mass_mₑ": 0.54, "effective_density_of_valence_states_at_300_K_per_cm3": 9.9e+18, "valence_top_at": "zone-boundary point k = (0, 0, 1)", "distance_to_the_next_valence_band_eV": 1.28}, "structure": {"cell": {"a": 6.264, "c": 7.517}, "sites": [["Ca", "4a", 0, 0, 0.25], ["Se", "8h", 0.1355, 0.6355, 0]], "relaxed_in": "r²SCAN", "starting_structure": "a calculated one from the Alexandria database"}, "ground_state": {"method": "r²SCAN", "program": "dft", "energy_above_hull_meV_per_atom": 59, "magnetic_order": "none"}, "notes_on_the_results": {"notes": ["The remaining notes are on the crystal's structure and ground state.", "At its size, the gap in r²SCAN is typically 20 to 40% too narrow, by our tests, and can be under half the real one."]}, "run_times": {"this_property": ["r²SCAN single point with band energies, 4 runs (6 atoms, 144 k-points): from 8 s (bands at 40 k-points) to 34 s (bands at 237 k-points) on 4 vCPUs (AMD EPYC), summing to 72 s.", "r²SCAN single point with band energies, 3 runs (6 atoms, 144 k-points): from 11 s (bands at 320 k-points) to 13 s (bands at 261 k-points) on 16 vCPUs (AMD EPYC), summing to 35 s.", "BoltzTraP2, band interpolation and Boltzmann transport (6 atoms, 3 bands, 750 irreducible k-points): 25 s on 4 vCPUs (AMD EPYC).", "Together these used 16 vCPU-minutes."]}}